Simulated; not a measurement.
{"property": "capture of carriers at a defect's level", "host": "wurtzite AlN", "formula": "AlN", "space_group": "P6_3mc", "defect": "an interstitial N next to an interstitial N", "symbol": "N_i–N_i", "level": "(-1/-2)", "method": "Every value is calculated by DFT, and not measured, in our plane-wave PAW DFT code. Each is under its method's name: the screened hybrid HSE06; DD-r²SCAN, which is r²SCAN with a share of 1/ε∞ = 0.236 of unscreened exact exchange; the middle-range hybrid HISS; or plain r²SCAN, whose gap is too narrow. The cell has 160 sites, on r²SCAN's lattice, with one mean-value k-point and smooth cutoffs centred on 480 eV (HSE06 and HISS) and 510 eV (DD-r²SCAN and r²SCAN). Each charge's start came from a search of many sites, shapes and spins in r²SCAN and HSE06, on an earlier build. HSE06 relaxed those starts. To find two states that a downhill path joins, one charge's structure is then given the other charge and relaxed. Each method relaxed both states at those spins, and followed each along the line through the minima, with closed shells kept unpolarised. Lower electronic states were searched for at both minima's structures, and not at the other points. The points take a looser SCF tolerance than the default, which moved a test's energy by under 0.2 meV. Where the carrier leaves its orbital on the defect, the difference of the two curves is extended as a straight line. Levels have Kumagai and Oba's correction (Phys. Rev. B 89, 195205), and count from that method's own band edges. The ions beyond the cell are added, as a second vibration that a point charge displaces, to the relaxation energies, Huang–Rhys factors, light, barriers and cross-sections. Cross-sections follow Alkauskas, Yan and Van de Walle (Phys. Rev. B 90, 075202), on each method's anharmonic curves. All take HSE06's electron–phonon coupling with the bands within 26 meV of the edge, uncorrected for the cell's charge, and a point charge's Sommerfeld factor at HSE06's harmonic mean mass. That analysis is by our own code. There is no spin–orbit coupling, dispersion term, vibrational entropy or narrowing of the gap by vibrations.", "lab_check": {"result": "This kind missed most of the marks that were set before it was compared with measurements. Only its levels passed. The figures are HSE06's, mostly for Si, Ge and GaN, and no gate oxide or silicon nitride was checked.", "levels": "Passed in HSE06 and DD-r²SCAN, and missed in the other two. 55 of 57 were found, and missed by 0.13 eV on average (10% of the gap), and by up to 0.67. DD-r²SCAN's missed by 0.13, HISS's by 0.18 and r²SCAN's by 0.28. Differences within a host missed by 0.14 eV, which is 90% of their mean size, though those over 0.2 eV had the right sign in 93% of pairs. The only three in oxides (Ga₂O₃ and ZnO) were all about 0.4 eV too shallow (34 to 71% of their depth). HSE06's gaps of GaN and AlN are 8% too narrow, and the other hybrids' 5 to 16% too wide. Oxides' gaps may be further off.", "relaxation_energies": "Missed. 20 were too large by 0.17 eV on average (53% of the measured mean), as an offset and not a factor, and the other hybrids' were larger still. In GaN about 0.07 eV of that comes from how the measured ones are defined. Changes within a host were good to 28%, and those over 0.1 eV had the right sign in 96% of pairs. Ten phonon energies were 37% too low, largely as they leave out the ions beyond the cell.", "light": "Missed. All 16 energies were too low, by 0.45 eV on average (17%; DD-r²SCAN's missed by 12% and HISS's by 11%) and by up to 1.3 in ZnO, though changes over 0.2 eV within a host all had the right sign. Ten widths in GaN were within 11% on average, but their order was unreliable.", "cross_sections": "Missed badly. 30 of 44 got a value. The 16 that release under three times their relaxation energy were off by a median factor of 10, and by up to 10⁵. The other 14 were off by a median factor of about 6,000, and by up to 10¹⁰ or more, nearly all too low, as were all 7 at attractive centres.", "barriers": "Missed. The cross-sections' own had a value for only 11, which missed by 0.02 eV on average, or as much as their size. Of the 16 classical barriers on the curves, 8 were under 0.1 eV, and the rest were 0.12 to 2.3 eV. So a high barrier or a small cross-section here doesn't show that the real capture is slow."}, "known_error": "A random sample, of 69 levels of 25 defects, was repeated in HSE06 in a cell about twice as large, at one k-point. In gaps over 2 eV the levels moved by 0.3% of the gap on average, the relaxation energies by 1.5% of their mean and the barriers by 5% of theirs. In narrower gaps those were 1.3%, 7% and 27%, the last mostly in a few cases. Cross-sections typically moved under twofold, but at worst by over 10⁵ (in Ge). By the later, fuller set of those repeats, about one in nine distances between the minima, and one in seven Huang–Rhys factors, moved by 10% or more. Searching 26 crossings in all coordinates changed their barriers by about 20% of their mean, and lowered 5 by over 0.1 eV. In a small cell, VASP's HSE06 repeated 172 sums of the two relaxation energies to 0.3% of their mean in the wider gaps, and to 0.5% in the narrower. In one more it ended in another electronic state, and was 55% higher. A barrier that rests on an extended curve is rough. Searching 61 defects again, with three times the random moves, found a lower state at 7 of their 183 stable charges (4%).", "definitions": "Q is the mass-weighted distance along the straight line from the higher charge's minimum (x = 0) to the lower's (x = 1). A charge's relaxation energy is its energy at the other's structure above its own minimum. Its phonon energy is from the cell's curvature along Q about that minimum, and its Huang–Rhys factor counts the phonons in its relaxation. A barrier on the curves is the least classical energy at which the two states meet, with the carrier at its band's edge. Tunnelling or a crossing off the line can make a real activation energy far lower, and a repulsive centre's field adds to it. Marcus's is (released − λ)²/4λ, for the mean relaxation energy λ, where the two are within twofold. A capture is inverted if it releases more than the final charge's relaxation energy. Light's energies are vertical ones, between the level and that band's edge. They're given where they lie in the gap and both charges keep the carrier on the defect, and don't show that it glows. A width is at half height, for a Gaussian. It takes one vibration along the line for all those in the cell, and so is narrower than they would give wherever soft and stiff ones both take part. A cross-section is for direct capture by many phonons alone, into one final structure, and is the coefficient over √(3kT/m), with the density-of-states mass. It leaves out capture through excited or hydrogen-like states, other vibrations, Auger capture and light, so a real one can be far larger. The carrier is taken to be in its band, though many oxides trap holes by themselves. A host's atom between the sites, with an empty site beside it, has sometimes just swung aside by about 1 Å, with its bonds whole. A small v is a vacancy.", "notes_with_values_in_HSE06_unless_they_name_another_method": ["Some of these results are doubtful; see the notes after them."], "band_gap_eV": {"HSE06": 5.59, "DD-r²SCAN": 6.65, "HISS": 6.62, "r²SCAN": 4.91}, "level_above_valence_band_eV": {"HSE06": 4.01, "DD-r²SCAN": 4.55, "HISS": 4.49, "r²SCAN": 3.49}, "distance_between_the_minima_u½Å": {"HSE06": 1.98, "DD-r²SCAN": 1.99, "HISS": 1.9, "r²SCAN": 2.02}, "longest_move_of_an_atom_Å": {"HSE06": 0.22, "DD-r²SCAN": 0.21, "HISS": 0.21, "r²SCAN": 0.21}, "part_of_each_relaxation_energy_from_ions_beyond_the_cell_eV": 0.2, "states": [{"charge": -1, "net_spin_μB": 1, "structure_in_HSE06": "One N lies between the sites, with 1 N at 1.32 Å and 3 Al at 1.91 to 2.04 Å. One N lies 0.91 Å from a 4-fold site of N, with 2 N at 1.32 to 1.42 Å and 2 Al at 1.80 to 2.05 Å. Those two atoms are 1.32 Å apart. Of the host's other atoms, these have drawn apart: N–Al from 1.89 to 2.94 Å.", "relaxation_energy_eV": {"HSE06": 1.23, "DD-r²SCAN": 1.31, "HISS": 1.35, "r²SCAN": 1.16}, "phonon_energy_meV": {"HSE06": 48, "DD-r²SCAN": 49, "HISS": 52, "r²SCAN": 46}, "Huang_Rhys_factor": {"HSE06": 23.0, "DD-r²SCAN": 24.0, "HISS": 24.0, "r²SCAN": 23.0}}, {"charge": -2, "net_spin_μB": 0, "structure_in_HSE06": "One N lies between the sites, with 1 N at 1.42 Å and 4 Al at 1.86 to 2.25 Å. One N lies between the sites, with 2 N at 1.42 to 1.46 Å and 2 Al at 1.79 to 1.90 Å. Those two atoms are 1.42 Å apart. Of the host's other atoms, these have drawn apart: N–Al from 1.89 to 2.86 Å.", "relaxation_energy_eV": {"HSE06": 1.25, "DD-r²SCAN": 1.33, "HISS": 1.37, "r²SCAN": 1.19}, "phonon_energy_meV": {"HSE06": 50, "DD-r²SCAN": 51, "HISS": 54, "r²SCAN": 47}, "Huang_Rhys_factor": {"HSE06": 23.0, "DD-r²SCAN": 24.0, "HISS": 23.0, "r²SCAN": 23.0}}], "electron_capture": {"reaction": "N_i–N_i(-1) + e⁻ → N_i–N_i(-2)", "centre": "repulsive", "energy_released_eV": {"HSE06": 1.58, "DD-r²SCAN": 2.1, "HISS": 2.13, "r²SCAN": 1.41}, "barrier_on_the_curves_eV": {"HSE06": 0.02, "r²SCAN": 0.01}, "Marcus's_barrier_eV": {"HSE06": 0.02, "DD-r²SCAN": 0.12, "HISS": 0.11, "r²SCAN": 0.01}, "emitted_light_eV": {"HSE06": 0.33, "DD-r²SCAN": 0.78, "HISS": 0.76, "r²SCAN": 0.22}, "absorbed_light_that_frees_the_carrier_eV": {"HSE06": 2.81, "DD-r²SCAN": 3.41, "HISS": 3.48, "r²SCAN": 2.57}, "doubts_on_the_cross_section": "With the coupling at N_i–N_i(-1) instead, HSE06 gives 3e-19 cm².", "direct_multiphonon_cross_section_at_300_K_cm²": {"HSE06": 8.7e-18, "DD-r²SCAN": 9.2e-19, "HISS": 1.1e-18, "r²SCAN": 1.2e-17}, "its_range_among_the_hybrids_in_decades": 1.0, "in_HSE06": {"coupling_eV_per_u½Å": 0.021, "coupling_taken_at": "N_i–N_i(-2)", "Sommerfeld_factor_at_300_K": 0.0077, "coefficient_at_300_K_cm³_per_s": 1.9e-10, "cross_section_cm²": {"150 K": 2e-18, "450 K": 1.7e-17}, "its_activation_energy_near_300_K_eV": 0.05}}, "hole_capture": {"reaction": "N_i–N_i(-2) + h⁺ → N_i–N_i(-1)", "centre": "attractive", "energy_released_eV": {"HSE06": 4.01, "DD-r²SCAN": 4.55, "HISS": 4.49, "r²SCAN": 3.49}, "barrier_rests_on_an_extended_curve_in": "DD-r²SCAN, HISS and r²SCAN", "barrier_on_the_curves_eV": {"HSE06": "not found, as too few points count", "DD-r²SCAN": "over 2.5", "HISS": "over 2.5"}, "Marcus's_barrier_eV": {"HSE06": 1.54, "DD-r²SCAN": 1.98, "HISS": 1.79, "r²SCAN": 1.14}, "emitted_light_eV": {"HSE06": 2.78, "DD-r²SCAN": 3.24, "HISS": 3.13, "r²SCAN": 2.33}, "its_width_at_0_K_eV": {"HSE06": 0.61, "DD-r²SCAN": 0.63, "HISS": 0.66, "r²SCAN": 0.58}, "absorbed_light_that_frees_the_carrier_eV": {"HSE06": 5.26, "DD-r²SCAN": 5.87, "HISS": 5.86, "r²SCAN": 4.69}, "doubts_on_the_cross_section": "An attractive centre often captures much faster through its hydrogen-like states.", "direct_multiphonon_cross_section_at_300_K_cm²": {"DD-r²SCAN": "under 1e-24", "HISS": "under 1e-24", "r²SCAN": 1.1e-23}, "in_HSE06": {"coupling_eV_per_u½Å": 0.056, "coupling_taken_at": "N_i–N_i(-1)", "Sommerfeld_factor_at_300_K": 32.0}}, "agreement_between_methods": {"the_level_lies": {"in the gap's upper half": "HSE06, DD-r²SCAN, HISS and r²SCAN"}, "the_lower_barrier_on_the_curves_is": {"the electron's": "DD-r²SCAN, HISS and r²SCAN"}, "the_electron's_capture_is": {"inverted": "HSE06, DD-r²SCAN, HISS and r²SCAN"}, "the_hole's_capture_is": {"inverted": "HSE06, DD-r²SCAN, HISS and r²SCAN"}, "range_of_λ_among_the_hybrids_as_percent_of_its_mean": 9}, "atoms_in_HSE06": {"orbital_that_takes_the_carrier": "By Löwdin's projections at x = 0.5 and one k-point, which can make like atoms differ, it has 43% on N1 (mostly p), 19% on N2 (mostly p), 10% on N4 (mostly p) and 6% on N5 (mostly p), and 1% on the half of the atoms that is furthest from the defect.", "bonds_and_near_distances_that_change_most_Å_from_-1_to_-2": ["Al6–N1 2.542 → 2.254", "Al5–N2 2.045 → 1.899", "Al4–N1 2.039 → 1.897", "N1–N2 1.322 → 1.421", "N7–Al2 1.906 → 1.980", "Al6–N8 1.917 → 1.977"], "columns": "atom | place at x = 0, in Å from the defect's middle | move to x = 1, in Å | moments at x = 0 and 1, in μB | Bader charges likewise", "nearest_atoms": ["N1 | -0.36 0.10 -0.54 | -0.15 0.02 0.04 | 0.41 0.00 | -1.17 -1.60", "N2 | 0.36 -0.10 0.54 | -0.15 -0.03 0.15 | 0.20 0.00 | -0.80 -1.00", "N3 | 1.04 -1.34 0.35 | -0.01 0.05 -0.01 | 0.04 0.00 | -1.57 -1.63", "Al1 | 0.92 1.45 1.25 | 0.01 -0.04 -0.02 | 0.02 0.00 | 2.48 2.47", "Al2 | 0.90 -0.88 -1.58 | -0.06 0.10 0.07 | 0.02 0.00 | 2.50 2.50", "Al3 | -0.57 1.83 -1.32 | 0.04 -0.04 0.01 | 0.02 0.00 | 2.49 2.49", "Al4 | -2.02 -0.75 -1.37 | 0.01 0.01 0.08 | 0.03 0.00 | 2.50 2.50", "Al5 | -0.67 -1.78 1.09 | -0.02 0.03 0.01 | 0.03 0.00 | 2.50 2.50", "N4 | 1.07 1.04 -2.12 | 0.03 0.03 -0.03 | 0.09 0.00 | -2.38 -2.46", "N6 | -0.66 2.20 0.62 | 0.05 0.04 0.01 | 0.00 0.00 | -2.45 -2.44", "Al6 | -2.10 1.01 1.07 | 0.10 -0.08 -0.08 | 0.01 0.00 | 2.49 2.50", "N7 | 2.54 -1.71 -2.08 | -0.03 0.03 0.02 | 0.00 0.00 | -2.48 -2.48", "N8 | -3.69 1.91 0.48 | 0.04 -0.02 -0.01 | 0.00 0.00 | -2.48 -2.48"]}, "curves_in_HSE06": {"columns": "x | Q in u½Å | the cell's energy in eV above its own minimum, of N_i–N_i(-1) | of N_i–N_i(-2). Brackets mark a point that the curve leaves out, as one charge's electrons are changing their state there or before it, and a dash one that wasn't obtained.", "points": ["-1.53 | -3.03 | 2.599 | (5.605)", "-0.75 | -1.47 | 0.604 | 2.989", "-0.36 | -0.72 | 0.143 | 1.900", "0.00 | 0.00 | 0.000 | 1.054", "0.25 | 0.49 | 0.066 | 0.606", "0.50 | 0.99 | 0.262 | 0.275", "0.75 | 1.48 | 0.584 | 0.070", "1.00 | 1.98 | 1.029 | 0.000", "1.35 | 2.68 | 1.861 | 0.150", "1.70 | 3.37 | 2.892 | 0.614", "2.05 | 4.05 | (4.107) | 1.417", "2.40 | 4.73 | – | 2.623"]}, "host_crystal": {"primitive_cell_Å": ["3.1071 0.0000 0.0000", "-1.5536 2.6908 0.0000", "0.0000 0.0000 4.9789"], "supercell_matrix": [[-4, 0, 0], [1, -2, 2], [2, 5, 0]], "nearest_image_Å": 12.4, "means_over_directions_in_r²SCAN": {"optical_permittivity": 4.24, "static_permittivity": 8.23, "mean_longitudinal_optical_phonon_meV": 113}, "masses_of_one_band_and_valley_in_HSE06": {"electron": {"density_of_states": 0.3, "harmonic_mean": 0.3}, "hole": {"density_of_states": 1.6, "harmonic_mean": 0.64}}}, "notes_on_the_results": {"notes_with_values_in_HSE06_unless_they_name_another_method": ["This N_i–N_i(-2) lies 0.57 eV above the lowest that was found at that charge, and so is metastable. The level between the two charges' lowest states is at 3.44 eV from the valence band's edge."]}, "run_times": ["HSE06 relaxation and search for lower electronic states in our DFT code, 4 runs (162 atoms): 18 to 31 s each on one H100.", "HSE06 in our DFT code: both charges' relaxations, the points of both curves, and the searches for lower electronic states (162 atoms): 120 s on one H100.", "HSE06 relaxation of the perfect supercell, and band edges in the primitive cell, in our DFT code (160 atoms): 16 s on one H200.", "HSE06 electron–phonon couplings with the band edges in our DFT code (162 atoms): 77 s on one H100.", "DD-r²SCAN in our DFT code: both charges' relaxations, the points of both curves, and the searches for lower electronic states (162 atoms): 139 s on one H100.", "DD-r²SCAN relaxation of the perfect supercell, and band edges in the primitive cell, in our DFT code (160 atoms): 17 s on one H200.", "HISS in our DFT code: both charges' relaxations, the points of both curves, and the searches for lower electronic states (162 atoms): 161 s on one H100.", "HISS relaxation of the perfect supercell, and band edges in the primitive cell, in our DFT code (160 atoms): 34 s on one H200.", "r²SCAN in our DFT code: both charges' relaxations, the points of both curves, and the searches for lower electronic states (162 atoms): 549 s on 32 vCPUs (AMD EPYC 9755).", "r²SCAN relaxation of the perfect supercell, and band edges in the primitive cell, in our DFT code (160 atoms): 12 s on one H200."]}